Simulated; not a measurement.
{"material": "SrGa2", "space_group": "P6/mmm (191)", "method": "Plane-wave PAW DFT in our DFT code, on a perfect, fully ordered crystal, which may really be disordered, or stable only at another pressure or temperature. The main method, r²SCAN, relaxed it at 0 K within its space group, and searched its primitive cell for a lower electronic or magnetic state. Its Fermi surface is in r²SCAN, PBEsol, LAK (the meta-GGA of Lebeda, Aschebrock and Kümmel), HSE06 and r²SCAN with spin–orbit coupling, all from that structure and any moments, with no further search. Spin–orbit coupling is left out unless it's named. The interpolated bands were cut into sheets at a row of energies, for a thermal mean at 295 K, and Chambers's formula was summed over the electrons' semiclassical orbits on them, without magnetic breakdown. Except in any section on phonons, the scattering isn't calculated. Every state is assumed to have either the same mean free path λ or the same relaxation time, whose size then cancels from the weak-field Hall coefficient.", "definitions": "The Hall tensor R is that of E = (R B) × J, and is negative for electrons. Its mean is a third of its trace. The Hall density is 1/|eR|, from that mean, and counts the carriers only for a single round pocket. ρλ is the resistivity times an equal path, and its mean is that of the mean conductivity. The Hall mobility is the size of the mean R over the mean resistivity, so in an anisotropic metal it mixes directions. It's left out where the anisotropy is extreme, or puts it above the mobility for every choice of axes. The ballistic conductance is per area of the named plane. x lies along a, y in the plane of a and b, and z at right angles to both.", "tests": "Our tests, as shares of a Hall tensor's largest component (or of 0.5e-10 m³/C, if that is more), for assumed scattering: in the main method, finer meshes and sheets moved about 4,000 metals' tensors at 0 K by a median 0.3%, about one in 100 by over 10%, and the worst by 56%. Our own sum over the triangles stands in for the orbits where the usual sheets failed, where ρλ differs over tenfold between directions, or where the tensors at 0 and 295 K lie very far apart. In PBEsol, VASP with BoltzTraP2 repeated 131 cells of up to 8 atoms within a median 2.5% for equal paths and 5% for equal times, though a tenth were over about 20% off, and the worst 73%. The finer settings moved the mean transverse magnetoresistance at 100 T nm by a median 0.3% of itself and up to 20%, where it's over 0.001%. HSE06's k-mesh is twice as coarse as the others', and neither it nor the phonons' meshes were tested.", "lab_check": "Our Hall coefficients missed their lab check, which was fixed beforehand for equal paths. In 15 nonmagnetic compounds at room temperature, two of them silicides and none an aluminide, the main method's differed from the measured ones by a median 59%, with one sign wrong, and 5 of 14 elements' signs were wrong too. For equal times the compounds' differed by 57%, with no sign wrong. With the phonons' own scattering they differed by 39%, with no sign wrong, in the 14 that gave a value. Most of the measurements are of films or were read off figures, and three doubtful ones were left out. Other studies of three of our worst misses, which we looked for only afterwards, differ from those used by up to tenfold and lie nearer to ours, so these figures may overstate our errors up to twofold.", "series": ["Crystals in P6/mmm with 2 Ga and 1 X in the primitive cell: Hall coefficients"], "doubts": ["Some of these results are doubtful; see the notes after them."], "with_the_phonons'_scattering": {"method": "The linearised Boltzmann equation was solved at 295 K, at each functional's own 0 K lattice and without spin–orbit coupling, with harmonic phonons and their couplings from density-functional perturbation theory. It leaves out thermal expansion, anharmonicity, defects and all other scattering. The mean free path is ρλ over the resistivity, averaged over three axes.", "by_method": {"r²SCAN": {"Hall_coefficient_1e-10_m3_C": {"field along a": -7.16, "field along c": 12.0, "mean": -0.777}, "resistivity_uohm_cm": {"along a": 21.6, "along c": 52.8, "mean": 26.9}, "mean_free_path_nm": 7.82, "cell_lengths_A": [4.313, 4.313, 4.782]}, "PBEsol": {"Hall_coefficient_1e-10_m3_C": {"field along a": -5.83, "field along c": 10.6, "mean": -0.357}, "resistivity_uohm_cm": {"along a": 24.4, "along c": 55.9, "mean": 30.0}, "mean_free_path_nm": 6.45, "cell_lengths_A": [4.294, 4.294, 4.696]}, "RPBE": {"Hall_coefficient_1e-10_m3_C": {"field along a": -7.1, "field along c": 11.6, "mean": -0.869}, "resistivity_uohm_cm": {"along a": 28.3, "along c": 59.6, "mean": 34.4}, "mean_free_path_nm": 6.21, "cell_lengths_A": [4.42, 4.42, 4.864]}}, "the_resistivity's_lab_check": "This method missed its lab check. At room temperature the main method differed from the measured phonon-limited resistivities of 10 compounds by a factor of 1.6 on average (7 too low). Studies of one compound can differ by 70%. It differed from 16 less certain values, most of which include defects' resistance, by a factor of 1.9 on average (15 too low)."}, "Hall_coefficient_at_295_K_for_assumed_scattering_1e-10_m3_C": {"r²SCAN": {"equal_mean_free_paths": {"field along a": -5.16, "field along c": 10.5, "mean": 0.064}, "equal_relaxation_times": {"field along a": -4.91, "field along c": 17.7, "mean": 2.62}}, "PBEsol": {"equal_mean_free_paths": {"field along a": -4.29, "field along c": 9.72, "mean": 0.382}, "equal_relaxation_times": {"field along a": -4.41, "field along c": 17.0, "mean": 2.73}}, "LAK": {"equal_mean_free_paths": {"field along a": -4.87, "field along c": 10.4, "mean": 0.213}, "equal_relaxation_times": {"field along a": -4.62, "field along c": 16.9, "mean": 2.56}}, "HSE06": {"equal_mean_free_paths": {"field along a": -4.99, "field along c": 10.7, "mean": 0.223}, "equal_relaxation_times": {"field along a": -5.01, "field along c": 16.6, "mean": 2.2}}, "r²SCAN with spin–orbit coupling": {"equal_mean_free_paths": {"field along a": -5.16, "field along c": 10.5, "mean": 0.073}, "equal_relaxation_times": {"field along a": -4.92, "field along c": 17.4, "mean": 2.54}}}, "its_mean_for_equal_paths": {"sign": "All 5 methods with a value have it positive, though they share that assumption.", "range_across_methods_1e-10_m3_C": 0.318, "as_percent_of_their_mean_size": 170.0}, "by_band_in_r²SCAN_for_equal_paths": {"about": "The bands near the Fermi level, upwards in energy, but for those with next to no part. Two that a screw axis sticks together on a face of the zone count as one.", "bands": [{"percent_of_the_conductivity": 10.9, "part_of_the_mean_Hall_coefficient_1e-10_m3_C": 1.28}, {"percent_of_the_conductivity": 41.9, "part_of_the_mean_Hall_coefficient_1e-10_m3_C": 3.56}, {"percent_of_the_conductivity": 47.2, "part_of_the_mean_Hall_coefficient_1e-10_m3_C": -4.78}]}, "magnetoresistance": {"about": "The rise of the resistivity in a field, in % and to no finer than 0.001, for equal paths. It depends only on the field times the path. A mean is over fields and currents along x, y and z. These values have no lab check.", "transverse_mean": {"r²SCAN": {"100 T nm": 0.44, "1000 T nm": 18.0}, "PBEsol": {"100 T nm": 0.44, "1000 T nm": 18.0}, "LAK": {"100 T nm": 0.42, "1000 T nm": 18.0}, "HSE06": {"100 T nm": 0.44, "1000 T nm": 19.0}, "r²SCAN with spin–orbit coupling": {"100 T nm": 0.43, "1000 T nm": 18.0}}, "longitudinal_mean": {"r²SCAN": {"100 T nm": 0.094, "1000 T nm": 4.3}, "PBEsol": {"100 T nm": 0.089, "1000 T nm": 4.0}, "LAK": {"100 T nm": 0.093, "1000 T nm": 4.2}, "HSE06": {"100 T nm": 0.097, "1000 T nm": 4.4}, "r²SCAN with spin–orbit coupling": {"100 T nm": 0.091, "1000 T nm": 4.3}}, "in_r²SCAN_at_100_T_nm": {"field along x": {"current along x": 0.13, "current along y": 0.35, "current along z": 0.3}, "field along y": {"current along x": 0.35, "current along y": 0.13, "current along z": 0.3}, "field along z": {"current along x": 0.66, "current along y": 0.66, "current along z": 0.015}}}, "Fermi_surface": {"r²SCAN": {"rho_lambda_1e-16_ohm_m2": {"along a": 17.3, "along c": 39.4, "mean": 21.3}, "mean_speed_1e5_m_s": 6.55, "ballistic_conductance_1e15_S_m2": {"(0001)": 0.222, "(10-10)": 0.397, "(11-20)": 0.394, "(10-11)": 0.347}}, "PBEsol": {"rho_lambda_1e-16_ohm_m2": {"along a": 16.6, "along c": 36.4, "mean": 20.2}, "mean_speed_1e5_m_s": 6.23, "ballistic_conductance_1e15_S_m2": {"(0001)": 0.236, "(10-10)": 0.416, "(11-20)": 0.413, "(10-11)": 0.365}}, "LAK": {"rho_lambda_1e-16_ohm_m2": {"along a": 17.2, "along c": 38.5, "mean": 21.1}, "mean_speed_1e5_m_s": 6.54, "ballistic_conductance_1e15_S_m2": {"(0001)": 0.227, "(10-10)": 0.4, "(11-20)": 0.397, "(10-11)": 0.35}}, "HSE06": {"rho_lambda_1e-16_ohm_m2": {"along a": 17.5, "along c": 39.3, "mean": 21.4}, "mean_speed_1e5_m_s": 7.16, "ballistic_conductance_1e15_S_m2": {"(0001)": 0.225, "(10-10)": 0.393, "(11-20)": 0.39, "(10-11)": 0.345}}, "r²SCAN with spin–orbit coupling": {"rho_lambda_1e-16_ohm_m2": {"along a": 17.3, "along c": 39.4, "mean": 21.3}, "mean_speed_1e5_m_s": 6.53, "ballistic_conductance_1e15_S_m2": {"(0001)": 0.221, "(10-10)": 0.396, "(11-20)": 0.393, "(10-11)": 0.347}}}, "at_0_K": {"Hall_coefficient_1e-10_m3_C": {"r²SCAN": {"equal_mean_free_paths": {"field along a": -5.18, "field along c": 10.5, "mean": 0.047}, "equal_relaxation_times": {"field along a": -4.93, "field along c": 17.7, "mean": 2.62}}}, "largest_change_of_a_component_with_finer_meshes_and_sheets_in_r²SCAN": {"equal_mean_free_paths": {"1e-10_m3_C": 0.018, "percent_of_the_largest_component": 0.2}, "equal_relaxation_times": {"1e-10_m3_C": 0.013, "percent_of_the_largest_component": 0.1}}}, "copper_calculated_likewise": {"Hall_coefficient_at_295_K_1e-10_m3_C": {"with_the_phonons'_scattering": {"r²SCAN": -0.399, "PBEsol": -0.389, "RPBE": -0.477}, "equal_mean_free_paths": {"r²SCAN": -0.357, "PBEsol": -0.358, "LAK": -0.35, "HSE06": -0.375}, "equal_relaxation_times": {"r²SCAN": -0.452, "PBEsol": -0.453, "LAK": -0.444, "HSE06": -0.472}}, "transverse_magnetoresistance_at_100_T_nm_percent": {"r²SCAN": 0.027, "PBEsol": 0.027, "LAK": 0.027, "HSE06": 0.028}}, "structure_in_r²SCAN": {"conventional_cell": {"lengths_A": [4.3127, 4.3127, 4.7824], "angles_deg": [90.0, 90.0, 120.0]}, "primitive_vectors_A": [[4.3127, 0.0, 0.0], [-2.1563, 3.7349, 0.0], [0.0, 0.0, 4.7824]], "fractional_sites": [["Sr", 0.0, 0.0, 0.0], ["Ga", 0.3333, 0.6667, 0.5], ["Ga", 0.6667, 0.3333, 0.5]]}, "notes_on_the_results": {"doubts": ["The mean Hall coefficient's sign depends on the scattering: r²SCAN's for equal paths is the opposite of that for the phonons' own scattering in r²SCAN, PBEsol and RPBE, and so may be wrong.", "In r²SCAN its bands' parts of the mean Hall coefficient for equal paths nearly cancel, so unequal scattering could change even its sign.", "In r²SCAN its ρλ differs 2.3-fold between directions, so a polycrystal's Hall coefficient can lie far from this mean."]}, "run_times": ["r²SCAN relaxation of the crystal, with a search for lower electronic states, in our DFT code (3 atoms): 17 s on 32 vCPUs (AMD EPYC).", "r²SCAN Fermi sheets at 295 K, with their orbits in a magnetic field, in our DFT code (3 atoms): 68 s on 16 vCPUs (AMD EPYC).", "r²SCAN Fermi sheets at 0 K, with their orbits in a magnetic field, in our DFT code, 2 runs (3 atoms): 16 to 29 s each on 16 vCPUs (AMD EPYC, Intel Xeon).", "PBEsol Fermi sheets at 295 K, with their orbits in a magnetic field, in our DFT code (3 atoms): 33 s on 16 vCPUs (AMD EPYC).", "LAK Fermi sheets at 295 K, with their orbits in a magnetic field, in our DFT code (3 atoms): 97 s on 16 vCPUs (Intel Xeon).", "HSE06 Fermi sheets at 295 K, with their orbits in a magnetic field, in our DFT code (3 atoms): 35 s on 16 vCPUs (AMD EPYC).", "r²SCAN with spin–orbit coupling Fermi sheets at 295 K, with their orbits in a magnetic field, in our DFT code (3 atoms): 61 s on 16 vCPUs (Intel Xeon).", "r²SCAN phonons and their Hall coefficient, in our DFT code (3 atoms): 185 s on 32 vCPUs (AMD EPYC).", "PBEsol relaxation of the crystal, with a search for lower electronic states, in our DFT code (3 atoms): 29 s on 32 vCPUs (Intel Xeon).", "PBEsol phonons and their Hall coefficient, in our DFT code (3 atoms): 126 s on 32 vCPUs (AMD EPYC).", "RPBE relaxation of the crystal, with a search for lower electronic states, in our DFT code (3 atoms): 25 s on 32 vCPUs (AMD EPYC).", "RPBE phonons and their Hall coefficient, in our DFT code (3 atoms): 565 s on 32 vCPUs (Intel Xeon)."]}